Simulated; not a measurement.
{"formula": "Ni2IrZn8", "space_group": "Cmmm", "property": "relaxed structure and formation energy", "method": {"name": "r²SCAN", "program": "dft", "known_error": "On alloys and other crystals with few anions or none in our tests, it missed measured formation enthalpies by 0.05 eV per atom and volumes by 1.5% on average. Its competing phases and elements may have used any of our builds. Put on one zero, their energies agreed within 0.13 meV per atom in nine of ten, but about one magnetic run in fifty ended in another state."}, "notes": ["A learned potential took the relaxation's first steps, and DFT finished it. No distortion of lower symmetry was looked for, except any that an order of spins or orbitals brings, so the crystal may be unstable against one.", "The values with spin–orbit coupling rest on a further run, with no atom moved. All the others leave it out.", "The hull is built from a list of measured and predicted phases of these elements, in the same method. Most of those were relaxed by a learned potential and then loosely by DFT, which in a few left the potential's cell as it was.", "In our tests the cohesive energies of 22 transition metals missed by 0.4 eV per atom on average, and a compound carries its elements' errors in proportion.", "The states at the Fermi level are averaged over about 0.1 eV.", "A label such as Zn1 counts that element's sites, in the structure's order.", "The formation energy is relative to ferromagnetic fcc Ni, fcc Ir and hcp Zn.", "Our list of phases has no other structure of this formula, so none was compared."], "structure": {"cell": {"a": 7.619, "b": 9.808, "c": 4.021}, "sites": [["Ni", "4i", 0, 0.1212, 0], ["Ir", "2c", 0.5, 0, 0.5], ["Zn", "4h", 0.1633, 0, 0.5], ["Zn", "4j", 0, 0.2447, 0.5], ["Zn", "8p", 0.1706, 0.3656, 0]], "relaxed_in": "r²SCAN", "before_relaxation": {"source": "a calculated one from the Alexandria database", "space_group": "Cmmm", "cell": {"a": 7.707, "b": 9.921, "c": 4.11}, "sites": [["Ni", "4i", 0, 0.1215, 0], ["Ir", "2c", 0.5, 0, 0.5], ["Zn", "4h", 0.1641, 0, 0.5], ["Zn", "4j", 0, 0.2443, 0.5], ["Zn", "8p", 0.1706, 0.3658, 0]]}}, "values": {"formation_energy_eV_per_atom": -0.165, "energy_above_hull_meV_per_atom": 70, "cohesive_energy_eV_per_atom": 2.73, "band_gap_eV": 0.0, "states_at_fermi_level_per_eV_per_atom": 0.39, "unenhanced_sommerfeld_coefficient_mJ_per_K2_per_mol_of_atoms": 0.93, "density_g_per_cm3": 9.2, "volume_Å3_per_atom": 13.66, "magnetic_order": "none", "formation_energy_with_spin_orbit_eV_per_atom": -0.162, "band_gap_with_spin_orbit_eV": 0.0, "states_at_fermi_level_with_spin_orbit_per_eV_per_atom": 0.4, "dimensions_of_bonding": 3, "is_polar": false, "nearest_neighbours_Å": {"Ni–Zn": 2.35, "Zn–Zn": 2.49, "Ir–Zn": 2.5}, "neighbours": {"Ni": "10 Zn at 2.35 to 2.73 Å and 1 Ni at 2.38 Å", "Ir": "12 Zn (2 at 2.50, 2 at 2.57 and 8 at 2.73 Å) [cuboctahedron]", "Zn1": "7 Zn (1 at 2.49, 2 at 2.70 and 4 at 2.72 Å), 1 Ir at 2.57 Å and 4 Ni at 2.65 Å", "Zn2": "2 Ni at 2.35 Å, 1 Ir at 2.50 Å and 6 Zn (4 at 2.67 and 2 at 2.70 Å)", "Zn3": "2 Ni at 2.51 and 2.73 Å, 7 Zn at 2.57 to 2.72 Å and 2 Ir at 2.73 Å"}, "lowest_mixture_of_other_formulas": [{"formula": "Ni16Zn53", "space_group": "Cmce", "share_of_atoms": 0.636, "formation_energy_eV_per_atom": -0.201, "structure_is_from": "the Materials Project"}, {"formula": "Ir4Zn9", "space_group": "I4/mmm", "share_of_atoms": 0.295, "formation_energy_eV_per_atom": -0.305, "structure_is_from": "our own calculations"}, {"formula": "NiZn", "space_group": "P4/mmm", "share_of_atoms": 0.069, "formation_energy_eV_per_atom": -0.254, "structure_is_from": "the Materials Project"}], "energy_above_that_mixture_meV_per_atom": 70}, "notes_on_the_results": {"notes": ["No lower state came from starting with parallel or opposed spins."]}, "run_times": {"relaxation_and_ground_state": ["The learned potential PET-OMat, first guess at the structure, which DFT may not use (11 atoms): 9 s on 4 vCPUs (AMD EPYC).", "r²SCAN single point, 8 runs (11 atoms): from 12 s (256 k-points, light settings) to 42 s (588 k-points) on 4 vCPUs (Intel Xeon), summing to 3.2 min.", "r²SCAN single point, 4 runs (22 atoms, spin-polarised, light settings): from 11 s (112 k-points) to 34 s (128 k-points) on 16 vCPUs, summing to 83 s.", "r²SCAN relaxation, 2 runs (11 atoms): 12 s (240 k-points, 6 steps) and 19 s (588 k-points, 4 steps) on 16 vCPUs (Intel Xeon).", "r²SCAN single point with band energies (11 atoms, 288 k-points, bands at 247 k-points): 17 s on 16 vCPUs (Intel Xeon).", "r²SCAN single point with density of states (11 atoms, 147 k-points, 1,176-point k-mesh for the density of states): 23 s on 16 vCPUs (Intel Xeon).", "r²SCAN+SOC single point with density of states (11 atoms, 147 k-points, 1,176-point k-mesh for the density of states): 59 s on 16 vCPUs (Intel Xeon).", "Together these used 70 vCPU-minutes."]}}